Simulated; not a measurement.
{"molecule": "IrCp(C2H4)2", "what": "How (cyclopentadienyl)bis(ethylene)iridium ionises, takes up an electron and breaks into ions, in the gas", "formula": "C9H13Ir", "ligands": {"Cp": "cyclopentadienyl", "C2H4": "ethylene"}, "about": "Each species is calculated as one molecule in vacuum, in its lowest form found. Molecules are chosen to fill series, and some have never been made.", "series": ["The ions of MCp(C2H4)2, in the gas", "The ions of Ir(C2H4)2X, in the gas", "The ions of IrCp(C2H4)ₙ, in the gas", "Ions by the loss of Cp from MCp(C2H4)2, in the gas", "Ions by the loss of X from Ir(C2H4)2X, in the gas", "Ions by the loss of Cp from IrCp(C2H4)ₙ, in the gas", "Ions by the loss of C2H4 from MCp(C2H4)2, in the gas", "Ions by the loss of C2H4 from Ir(C2H4)2X, in the gas"], "method": {"program": "PySCF 2.15.1, with density fitting. Our own code converges most of its orbitals, by direct minimisation, moves the atoms, and does some of its sums in a faster order.", "structures": "Relaxed in ωB97X-D3(BJ) and def2-TZVP (def2-SVP on C and H past 12 atoms), with core potentials beyond Kr, and with diffuse s and p functions for an anion. Differences of its forces gave the harmonic vibrations. Hirshfeld's charges and spins rest on spherical, spin-restricted Hartree–Fock atoms in their ground configurations, with fractional fillings.", "search": "A neutral's shapes, conformers and spins were searched with the learned potential OrbMol-v2, and then with DFT. Each ion was relaxed in its likely spins, first in def2-SVP, from the neutral's structure, from forms that the potential proposed and, with up to 8 atoms, from stretched and bent ones. It's the lowest form that any start reached, even if its bonds changed. Other isomers weren't searched for, and may lie lower.", "energies": "Differences of single points on those structures, with all electrons and scalar relativity (X2C), in x2c-TZVPPall with diffuse s, p and d functions (on H, x2c-TZVPall with a diffuse s). Each electronic state is the lowest found in ωB97X-D3(BJ), and the other methods start from it. Open shells are unrestricted, and so is a singlet where that was found to lower it. The main method is ωB97M-V, whose VV10 term is added after convergence, and B2GP-PLYP is a double hybrid. Each species has the spin that is lowest in ωB97M-V, unless all three other functionals put another lower. PBE0, and r²SCAN more so, tend to spread a hole or an extra electron too widely, which makes such ions too stable. An anion counts only if it holds its electron, in ωB97M-V and at its own structure, since the energy of one that doesn't depends on the basis.", "shared_terms": "Every method's value includes the same spin–orbit shift, from two-component X2C with Boettger's screening, in a split-valence basis, with 30% exact and 70% non-collinear Slater exchange, whose spin part is scaled where a transition metal's spin would otherwise change. In tests that scaling itself lowered a state by up to 0.14 eV (2% of an ionisation energy), and which states had it isn't recorded. The shift can also miss much of a degenerate level's lowering, which matters most in small radicals of heavy metals. Adiabatic values and thresholds are for 0 K, with the same unscaled zero-point energies. Vertical ones have none. An affinity is positive where the anion lies below the neutral.", "neutrals_whose_search_was_refined_in_PBE0-D3(BJ)_in_dft": ["IrCp(C2H4)2", "Ir(C2H4)2", "Cp", "IrCp(C2H4)", "C2H4"]}, "checks_against_measurements": ["On 24 measured vertical ionisation energies of transition metals' compounds (d⁰ and d¹⁰ halides and oxides, metallocenes and two carbonyls), ωB97M-V is off by a mean of 0.22 eV (2.3%), which passes the limit of 5% that was set beforehand, as do its trends. It had no case like this one, so this counts as unchecked.", "On 23 measured adiabatic ionisation energies of transition metals' compounds (small oxides, carbonyls, Cp compounds and three monofluorides), ωB97M-V is off by a mean of 0.22 eV (2.9%), which passes the limit of 5% that was set beforehand, as do its trends. It had no case like this one, so this counts as unchecked.", "On 36 measured adiabatic electron affinities of transition metals' compounds (mostly oxides and carbonyls, with only two halides), ωB97M-V is off by a mean of 0.20 eV (9.8%), which passes the limit of 12% that was set beforehand, as do its trends. It had no case like this one, so this counts as unchecked.", "On 14 measured vertical detachment energies (two thirds of them of metal halides' closed-shell anions), ωB97M-V is off by a mean of 0.13 eV (2.7%), but that is too few to judge. It gave no value for 1 more. Its mean signed error is -2.0%, and its largest is 0.22 eV. Its differences between related molecules are 17% off, and 5 of the 5 that are clearly not zero have the right sign. The other methods' mean errors are PBE0-D3(BJ) 11.1% on 14, r²SCAN-D4 15.0% on 14, B2GP-PLYP-D3(BJ) 5.4% on 14, CCSD(T) 1.2% on 14.", "On 16 measured thresholds of dissociative ionisation (of halomethanes, three hydrides and three carbonyls), ωB97M-V is off by a mean of 0.25 eV (2.1%), which passes the limit of 3% that was set beforehand, as do its trends. It had no case like this one, so this counts as unchecked.", "Vertical affinities and the other thresholds have no check of their own."], "check_of_the_search": "120 of these molecules, of up to 25 atoms, were drawn at random and calculated again from other starts, with twice the search. Of 63 main-group ones, 59 kept their ionisation energies and adiabatic affinity within 0.05 eV (about 0.5% of an ionisation energy), and in 1 a value changed by over 0.2 eV or only one search found the ion. Of 57 with a transition metal, 54 kept their ionisation energies and adiabatic affinity within 0.05 eV (about 0.5% of an ionisation energy), and in none a value changed by over 0.2 eV or only one search found the ion.", "check_in_a_second_code": "Psi4 1.11 repeated ωB97M-V's single points for 56 small molecules drawn at random, from its own first guess and with no search for the electronic state. Of 99 adiabatic ionisation energies and affinities, 88 agree within 0.02 eV (about 0.2% of an ionisation energy, or 1% of an affinity), and 9 differ by over 0.1 eV. In 8 of those Psi4's total energies are the higher, as they would be if it stopped in a higher state. The median difference is 0.3 meV. ", "doubts": ["Some of these results are doubtful; see the notes after them."], "ionisation": {"vertical_ionisation_energy": {"eV": {"ωB97M-V": 7.55, "PBE0-D3(BJ)": 7.46, "r²SCAN-D4": 7.41, "B2GP-PLYP-D3(BJ)": 7.54}, "agreement": "They agree on its sign, and span 0.14 eV (2% of ωB97M-V's).", "of_which_eV": {"spin–orbit": -0.07}}, "adiabatic_ionisation_energy": {"eV": {"ωB97M-V": 6.98, "PBE0-D3(BJ)": 6.99, "r²SCAN-D4": 6.95, "B2GP-PLYP-D3(BJ)": 7.08}, "agreement": "They agree on its sign, and span 0.13 eV (2% of ωB97M-V's).", "of_which_eV": {"zero-point": 0.01, "spin–orbit": -0.03}}, "the_ion's_relaxation_from_the_neutral's_structure_in_ωB97M-V_eV": -0.63, "the_orbital_that_is_emptied_in_ωB97M-V": {"percent_on": {"C 2p": 74, "Ir 5d": 19}, "rms_radius_Å": 2.1, "without_that_electron_it_is_a": "doublet"}}, "attachment": {"adiabatic_electron_affinity": {"eV": {"ωB97M-V": -0.58, "PBE0-D3(BJ)": -0.52, "r²SCAN-D4": -0.35, "B2GP-PLYP-D3(BJ)": -0.55}, "agreement": "They agree on its sign, and span 0.23 eV (40% of ωB97M-V's).", "of_which_eV": {"zero-point": 0.18, "spin–orbit": 0.01}}, "anion's_vertical_detachment_energy": {"eV": {"ωB97M-V": 0.49, "PBE0-D3(BJ)": 0.47, "r²SCAN-D4": 0.48, "B2GP-PLYP-D3(BJ)": 0.39}, "agreement": "They agree on its sign, and span 0.10 eV (20% of ωB97M-V's).", "of_which_eV": {"spin–orbit": 0.01}}, "the_extra_electron's_orbital_in_the_relaxed_anion_in_ωB97M-V": {"percent_on": {"C 2p": 48, "Ir 5d": 40, "beyond the free atoms' filled and partly filled shells": 5}, "rms_radius_Å": 2.2, "without_that_electron_it_is_a": "singlet"}, "notes": ["At the neutral's structure, IrCp(C2H4)2⁻ isn't bound in these calculations, so no vertical affinity is given.", "In ωB97M-V the anion lies above the neutral and a free electron, so it's at best metastable."]}, "breaking": {"a_threshold_is": "The least energy that an electron has to bring, for two parts at rest in their lowest forms. An ion can appear later than that, since no barrier or rate of breaking is calculated, and attachment happens only at the molecule's resonances, which aren't calculated either. A negative threshold means that the step gives out energy. To break a bond into neutrals or an ion pair, an electron usually has to excite the molecule first, which can take several eV more than the energy given. Only the breaks that are listed were calculated, and another, such as one within a ligand or the loss of H2 or HX, may need less.", "breaks": [{"parts": [{"species": "Ir(C2H4)2", "name": "bis(ethylene)iridium", "spins": {"Ir(C2H4)2": "doublet", "Ir(C2H4)2⁺": "singlet", "Ir(C2H4)2⁻": "singlet"}, "in_ωB97M-V_eV": {"adiabatic ionisation energy": 7.59, "adiabatic electron affinity": 0.68}}, {"species": "Cp", "name": "cyclopentadienyl radical", "spins": {"Cp": "doublet", "Cp⁺": "triplet", "Cp⁻": "singlet"}, "in_ωB97M-V_eV": {"adiabatic ionisation energy": 8.32, "adiabatic electron affinity": 1.78}}], "thresholds": [{"bond dissociation energy at 0 K": "IrCp(C2H4)2 → Ir(C2H4)2 + Cp", "eV": {"ωB97M-V": 3.73, "PBE0-D3(BJ)": 3.74, "r²SCAN-D4": 3.57, "B2GP-PLYP-D3(BJ)": 4.03}, "agreement": "They agree on its sign, and span 0.46 eV (12% of ωB97M-V's).", "of_which_eV": {"zero-point": -0.27, "spin–orbit": -0.15}}, {"dissociative ionisation": "e⁻ + IrCp(C2H4)2 → Ir(C2H4)2⁺ + Cp + 2 e⁻", "eV": {"ωB97M-V": 11.31, "PBE0-D3(BJ)": 11.18, "r²SCAN-D4": 11.04, "B2GP-PLYP-D3(BJ)": 11.45}, "agreement": "They agree on its sign, and span 0.41 eV (4% of ωB97M-V's).", "of_which_eV": {"zero-point": -0.21, "spin–orbit": 0.09}, "dissociation_energy_of_IrCp(C2H4)2⁺_into_these_in_ωB97M-V_eV": 4.34}, {"dissociative ionisation": "e⁻ + IrCp(C2H4)2 → Ir(C2H4)2 + Cp⁺ + 2 e⁻", "eV": {"ωB97M-V": 12.04, "PBE0-D3(BJ)": 11.99, "r²SCAN-D4": 11.77, "B2GP-PLYP-D3(BJ)": 12.21}, "agreement": "They agree on its sign, and span 0.44 eV (4% of ωB97M-V's).", "of_which_eV": {"zero-point": -0.19, "spin–orbit": -0.15}, "dissociation_energy_of_IrCp(C2H4)2⁺_into_these_in_ωB97M-V_eV": 5.07}, {"dissociative attachment": "e⁻ + IrCp(C2H4)2 → Ir(C2H4)2⁻ + Cp", "eV": {"ωB97M-V": 3.05, "PBE0-D3(BJ)": 2.95, "r²SCAN-D4": 2.76, "B2GP-PLYP-D3(BJ)": 3.09}, "agreement": "They agree on its sign, and span 0.33 eV (11% of ωB97M-V's).", "of_which_eV": {"zero-point": -0.34, "spin–orbit": 0.13}, "dissociation_energy_of_IrCp(C2H4)2⁻_into_these_in_ωB97M-V_eV": 2.46}, {"dissociative attachment": "e⁻ + IrCp(C2H4)2 → Ir(C2H4)2 + Cp⁻", "eV": {"ωB97M-V": 1.94, "PBE0-D3(BJ)": 2.01, "r²SCAN-D4": 1.89, "B2GP-PLYP-D3(BJ)": 2.19}, "agreement": "They agree on its sign, and span 0.30 eV (15% of ωB97M-V's).", "of_which_eV": {"zero-point": -0.26, "spin–orbit": -0.15}, "dissociation_energy_of_IrCp(C2H4)2⁻_into_these_in_ωB97M-V_eV": 1.36}, {"ion pair": "e⁻ + IrCp(C2H4)2 → Ir(C2H4)2⁺ + Cp⁻ + e⁻", "eV": {"ωB97M-V": 9.53, "PBE0-D3(BJ)": 9.44, "r²SCAN-D4": 9.35, "B2GP-PLYP-D3(BJ)": 9.61}, "agreement": "They agree on its sign, and span 0.26 eV (3% of ωB97M-V's).", "of_which_eV": {"zero-point": -0.2, "spin–orbit": 0.09}}]}, {"parts": [{"species": "IrCp(C2H4)", "name": "(cyclopentadienyl)(ethylene)iridium", "spins": {"IrCp(C2H4)": "singlet", "IrCp(C2H4)⁺": "doublet", "IrCp(C2H4)⁻": "doublet"}, "in_ωB97M-V_eV": {"adiabatic ionisation energy": 6.8, "adiabatic electron affinity": 0.92}}, {"species": "C2H4", "name": "ethylene", "spins": {"C2H4": "singlet", "C2H4⁺": "doublet"}, "in_ωB97M-V_eV": {"adiabatic ionisation energy": 10.23}, "notes": ["No form of C2H4⁻ was found that holds its electron and lies less than 1 eV above C2H4, in ωB97X-D3(BJ) and without zero-point energy."]}], "thresholds": [{"bond dissociation energy at 0 K": "IrCp(C2H4)2 → IrCp(C2H4) + C2H4", "eV": {"ωB97M-V": 2.12, "PBE0-D3(BJ)": 2.22, "r²SCAN-D4": 2.21, "B2GP-PLYP-D3(BJ)": 2.28}, "agreement": "They agree on its sign, and span 0.16 eV (8% of ωB97M-V's).", "of_which_eV": {"zero-point": -0.17, "spin–orbit": 0.01}}, {"dissociative ionisation": "e⁻ + IrCp(C2H4)2 → IrCp(C2H4)⁺ + C2H4 + 2 e⁻", "eV": {"ωB97M-V": 8.91, "PBE0-D3(BJ)": 9.01, "r²SCAN-D4": 9.0, "B2GP-PLYP-D3(BJ)": 9.14}, "agreement": "They agree on its sign, and span 0.23 eV (3% of ωB97M-V's).", "of_which_eV": {"zero-point": -0.14, "spin–orbit": -0.03}, "dissociation_energy_of_IrCp(C2H4)2⁺_into_these_in_ωB97M-V_eV": 1.94}, {"dissociative ionisation": "e⁻ + IrCp(C2H4)2 → IrCp(C2H4) + C2H4⁺ + 2 e⁻", "eV": {"ωB97M-V": 12.35, "PBE0-D3(BJ)": 12.43, "r²SCAN-D4": 12.38, "B2GP-PLYP-D3(BJ)": 12.56}, "agreement": "They agree on its sign, and span 0.21 eV (2% of ωB97M-V's).", "of_which_eV": {"zero-point": -0.23, "spin–orbit": 0.01}, "dissociation_energy_of_IrCp(C2H4)2⁺_into_these_in_ωB97M-V_eV": 5.37}, {"dissociative attachment": "e⁻ + IrCp(C2H4)2 → IrCp(C2H4)⁻ + C2H4", "eV": {"ωB97M-V": 1.19, "PBE0-D3(BJ)": 1.36, "r²SCAN-D4": 1.28, "B2GP-PLYP-D3(BJ)": 1.4}, "agreement": "They agree on its sign, and span 0.21 eV (18% of ωB97M-V's).", "of_which_eV": {"zero-point": -0.26, "spin–orbit": 0.05}, "dissociation_energy_of_IrCp(C2H4)2⁻_into_these_in_ωB97M-V_eV": 0.61}, {"ion pair": "e⁻ + IrCp(C2H4)2 → IrCp(C2H4)⁻ + C2H4⁺ + e⁻", "eV": {"ωB97M-V": 11.43, "PBE0-D3(BJ)": 11.57, "r²SCAN-D4": 11.45, "B2GP-PLYP-D3(BJ)": 11.68}, "agreement": "They agree on its sign, and span 0.25 eV (2% of ωB97M-V's).", "of_which_eV": {"zero-point": -0.32, "spin–orbit": 0.05}}]}], "notes": ["In ωB97M-V the lowest dissociative ionisation here is e⁻ + IrCp(C2H4)2 → IrCp(C2H4)⁺ + C2H4 + 2 e⁻, at 8.91 eV. It's the lowest in the other methods too.", "In ωB97M-V the lowest dissociative attachment here is e⁻ + IrCp(C2H4)2 → IrCp(C2H4)⁻ + C2H4, at 1.19 eV. It's the lowest in the other methods too."]}, "structures": [{"species": "IrCp(C2H4)2", "spin": "singlet", "in_ωB97X-D3(BJ)": {"parts": [{"part": "Ir", "count": 1, "Hirshfeld_charge_e": 0.2}, {"part": "Cp", "count": 1, "distances_Å": {"Ir–C": [2.187, 2.233, 2.254, 2.257, 2.271]}, "Hirshfeld_charge_e": 0.03}, {"part": "C2H4", "count": 1, "distances_Å": {"Ir–C": [2.096, 2.097]}, "Hirshfeld_charge_e": -0.11}, {"part": "C2H4", "count": 1, "distances_Å": {"Ir–C": [2.103, 2.107]}, "Hirshfeld_charge_e": -0.12}], "angles_degrees": {"C2H4–Ir–C2H4": [94], "C2H4–Ir–Cp": [133]}, "zero_point_energy_eV": 5.33, "atoms_Å": "Ir 0.000 0.000 0.000; C 2.012 0.463 0.851; C 1.119 1.494 1.265; C 0.095 0.904 2.081; C 0.342 -0.492 2.176; C 1.506 -0.777 1.382; H 2.913 0.591 0.253; H 1.202 2.552 1.019; H -0.733 1.440 2.544; H -0.249 -1.214 2.739; H 1.970 -1.757 1.265; C -0.730 -1.783 -0.824; C 0.411 -1.330 -1.568; H -1.723 -1.720 -1.282; H -0.622 -2.636 -0.143; H 0.274 -0.932 -2.579; H 1.373 -1.838 -1.433; C -0.770 1.310 -1.454; C -1.820 0.896 -0.570; H -0.755 0.923 -2.478; H -0.364 2.325 -1.371; H -2.187 1.600 0.187; H -2.590 0.208 -0.930"}}, {"species": "IrCp(C2H4)2⁺", "spin": "doublet", "⟨S²⟩_in_ωB97M-V": 0.75, "starts_relaxed": {"by the learned potential": 34, "by DFT": 2}, "in_ωB97X-D3(BJ)": {"parts": [{"part": "Ir", "count": 1, "Hirshfeld_charge_e": 0.3, "Hirshfeld_spin": 0.53}, {"part": "Cp", "count": 1, "distances_Å": {"Ir–C": [2.193, 2.199, 2.219, 2.239, 2.241]}, "Hirshfeld_charge_e": 0.39, "Hirshfeld_spin": 0.23}, {"part": "C2H4", "count": 1, "distances_Å": {"Ir–C": [2.17, 2.19]}, "Hirshfeld_charge_e": 0.14, "Hirshfeld_spin": 0.12}, {"part": "C2H4", "count": 1, "distances_Å": {"Ir–C": [2.176, 2.207]}, "Hirshfeld_charge_e": 0.17, "Hirshfeld_spin": 0.12}], "angles_degrees": {"C2H4–Ir–C2H4": [94], "C2H4–Ir–Cp": [129, 132]}, "zero_point_energy_eV": 5.337, "atoms_Å": "Ir 0.000 0.000 0.000; C 1.849 0.547 1.098; C 0.770 1.401 1.501; C -0.218 0.578 2.152; C 0.219 -0.773 2.092; C 1.485 -0.800 1.411; H 2.761 0.862 0.588; H 0.744 2.487 1.414; H -1.149 0.925 2.600; H -0.318 -1.637 2.483; H 2.089 -1.688 1.225; C -0.969 -1.817 -0.745; C 0.232 -1.609 -1.438; H -1.928 -1.557 -1.203; H -1.028 -2.568 0.048; H 0.223 -1.188 -2.448; H 1.117 -2.203 -1.189; C -1.074 1.102 -1.539; C -1.853 1.136 -0.380; H -1.348 0.445 -2.370; H -0.446 1.961 -1.801; H -1.843 2.022 0.260; H -2.725 0.485 -0.268"}}, {"species": "IrCp(C2H4)2⁻", "spin": "doublet", "⟨S²⟩_in_ωB97M-V": 0.76, "starts_relaxed": {"by the learned potential": 30, "by DFT": 3}, "in_ωB97X-D3(BJ)": {"parts": [{"part": "Ir", "count": 1, "Hirshfeld_charge_e": 0.16, "Hirshfeld_spin": 0.53}, {"part": "Cp", "count": 1, "distances_Å": {"Ir–C": [2.181, 2.353, 2.386, 2.732, 2.784]}, "Hirshfeld_charge_e": -0.49, "Hirshfeld_spin": 0.28}, {"part": "C2H4", "count": 1, "distances_Å": {"Ir–C": [2.077, 2.121]}, "Hirshfeld_charge_e": -0.34, "Hirshfeld_spin": 0.09}, {"part": "C2H4", "count": 1, "distances_Å": {"Ir–C": [2.066, 2.138]}, "Hirshfeld_charge_e": -0.33, "Hirshfeld_spin": 0.1}], "angles_degrees": {"C2H4–Ir–C2H4": [100], "C2H4–Ir–Cp": [128, 131]}, "zero_point_energy_eV": 5.148, "atoms_Å": "Ir 0.000 0.000 0.000; C 1.929 0.641 1.249; C 0.694 1.293 1.614; C -0.093 0.323 2.328; C 0.726 -0.842 2.552; C 1.919 -0.665 1.828; H 2.765 1.101 0.720; H 0.464 2.355 1.501; H -1.053 0.524 2.808; H 0.388 -1.774 3.010; H 2.704 -1.413 1.696; C -0.044 -1.367 -1.563; C -0.855 -1.882 -0.472; H 0.914 -1.858 -1.790; H -0.555 -1.015 -2.474; H -0.471 -2.725 0.122; H -1.950 -1.891 -0.576; C -1.480 1.122 -0.905; C -0.202 1.622 -1.378; H -2.072 1.741 -0.212; H -2.119 0.558 -1.604; H 0.105 1.413 -2.412; H 0.153 2.596 -1.011"}}], "notes_on_the_results": {"doubts": ["The triplet of Ir(C2H4)2⁺ lies too close to its singlet to be sure of its spin."]}, "run_times": ["ωB97X-D3(BJ) relaxations of a neutral species, with its vibrations, and its single points in four functionals and with spin–orbit coupling, and its ions at that structure, its Hartree–Fock orbitals and its dipole in small fields, in PySCF (23 atoms): 1,120 s on 16 vCPUs (AMD EPYC).", "search over the ions' shapes, conformers and spins, with the learned potential OrbMol-v2, 5 runs (6 to 23 atoms): 25 to 383 s each on 4 vCPUs (AMD EPYC).", "ωB97X-D3(BJ) relaxations of a cation, with its vibrations, and its single points in four functionals and with spin–orbit coupling, in PySCF (23 atoms): 1,266 s on 16 vCPUs (AMD EPYC).", "ωB97X-D3(BJ) relaxations of an anion, with its vibrations, and its single points in four functionals and with spin–orbit coupling, in PySCF (23 atoms): 1,581 s on 16 vCPUs (Intel Xeon).", "ωB97X-D3(BJ) relaxations of a neutral species, with its vibrations, and its single points in four functionals and with spin–orbit coupling, and its ions at that structure, its Hartree–Fock orbitals and its dipole in small fields, in PySCF, 2 runs (13 to 17 atoms): 612 to 1,629 s each on 8 vCPUs (AMD EPYC).", "ωB97X-D3(BJ) relaxations of a cation, with its vibrations, and its single points in four functionals and with spin–orbit coupling, in PySCF, 2 runs (13 to 17 atoms): 544 to 1,044 s each on 8 vCPUs (AMD EPYC).", "ωB97X-D3(BJ) relaxations of an anion, with its vibrations, and its single points in four functionals and with spin–orbit coupling, in PySCF, 2 runs (13 to 17 atoms): 768 to 1,174 s each on 8 vCPUs (AMD EPYC).", "ωB97X-D3(BJ) relaxations of a neutral species, with its vibrations, and its single points in four functionals and with spin–orbit coupling, and its ions at that structure, its Hartree–Fock orbitals and its dipole in small fields, in PySCF, 2 runs (6 to 10 atoms): 58 to 519 s each on 4 vCPUs (AMD EPYC).", "ωB97X-D3(BJ) relaxations of a cation, with its vibrations, and its single points in four functionals and with spin–orbit coupling, in PySCF, 2 runs (6 to 10 atoms): 63 to 537 s each on 4 vCPUs (AMD EPYC).", "ωB97X-D3(BJ) relaxations of an anion, with its vibrations, and its single points in four functionals and with spin–orbit coupling, in PySCF (10 atoms): 441 s on 4 vCPUs (AMD EPYC).", "ωB97X-D3(BJ) relaxations of an anion, in PySCF (6 atoms): 246 s on 4 vCPUs (Intel Xeon)."]}